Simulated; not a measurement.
{"formula": "Ti4TaMn5", "space_group": "P4/mmm", "property": "magnetic ground state among collinear orders", "method": {"name": "r²SCAN", "program": "dft", "known_error": "On metals of V to Ni other than oxides and halides in our tests, it told rightly whether a magnet has a net moment or is an antiferromagnet in 82 of 96, made strong magnets' net moments 14% too large on average, and gave moments to 13 of 22 that have no magnetic order. Its competing phases and elements may have used any of our builds. Put on one zero, their energies agreed within 0.13 meV per atom in nine of ten, but about one magnetic run in fifty ended in another state."}, "notes": ["The moments are spins alone, and a site's is that within a sphere whose radius is about 0.4 of its atom's shortest bond.", "A label such as Ti1 counts that element's sites, in the structure's order.", "The values with spin–orbit coupling rest on a further run, with no atom moved and the spins started along c. All the others leave it out.", "Moments that are too large can reverse the polarisation's sign, as they do in iron.", "In our tests r²SCAN made most magnetic metals' net moments too large, a few by over half. A weak moment can be several times too large, and even a large one may not be real."], "caution": "Some of these results are doubtful; see the notes after them.", "structure": {"cell": {"a": 3.026, "c": 15.196}, "sites": [["Ti", "2g", 0, 0, 0.1945], ["Ti", "2g", 0, 0, 0.4042], ["Ta", "1a", 0, 0, 0], ["Mn", "1d", 0.5, 0.5, 0.5], ["Mn", "2h", 0.5, 0.5, 0.1002], ["Mn", "2h", 0.5, 0.5, 0.2998]], "relaxed_in": "r²SCAN", "starting_structure": "a calculated one from the Alexandria database"}, "values": {"magnetic_order": "ferrimagnetic", "kind_of_order_is_decided_in_this_method": false, "net_moment_μB_per_formula_unit": 3.78, "magnetisation_T": 0.32, "site_moments_μB": {"Ti1": -0.56, "Ti2": -0.77, "Ta": -0.17, "Mn1": 1.5, "Mn2": 0.44, "Mn3": 2.73}, "spin_polarisation_at_fermi_level_percent": -69, "with_spin_orbit": {"sizes_of_spin_moments_μB": {"Ti": {"from": 0.56, "to": 0.77}, "Ta": 0.17, "Mn": {"from": 0.44, "to": 2.73}}, "net_spin_moment_μB_per_formula_unit": 3.8}, "without_it_on_the_same_k_points": {"sizes_of_spin_moments_μB": {"Ti": {"from": 0.56, "to": 0.77}, "Ta": 0.17, "Mn": {"from": 0.44, "to": 2.73}}, "net_spin_moment_μB_per_formula_unit": 3.82}, "list_of_orders": [{"order": "parallel spins on Mn1 and Mn3 with Ti1 and Ti2 opposed", "energy_meV_per_magnetic_atom": 0}, {"order": "spins opposed in none of the Mn1–Mn1 pairs at 3.03 Å, none of the Mn1–Mn3 pairs at 3.04 Å and all of the Mn3–Mn3 pairs at 9.11 Å", "energy_meV_per_magnetic_atom": 2.0}, {"order": "spins opposed in none of the Mn1–Mn1 pairs at 3.03 Å, half of the Mn1–Mn3 pairs at 3.04 Å and all of the Mn3–Mn3 pairs at 9.11 Å", "energy_meV_per_magnetic_atom": 45}, {"order": "spins opposed in all of the Mn1–Mn1 pairs at 3.03 Å, none of the Mn1–Mn3 pairs at 3.04 Å and none of the Mn3–Mn3 pairs at 9.11 Å (0.4 to 2.4 μB on Mn)", "energy_meV_per_magnetic_atom": 214}]}, "ground_state": {"method": "r²SCAN", "program": "dft", "energy_above_hull_meV_per_atom": 3}, "notes_on_the_results": {"notes": ["By their coarse meshes of k-points, the list's energies can be several meV off.", "The polarisation is averaged over about 0.1 eV, and is negative since it favours the minority spin.", "The magnetic order is undecided, since the lowest states are too close to rank with confidence. One of them has opposed spins and no net moment, and the values are for another.", "This is the lowest state found from 36 collinear starts. The list's distances and energies, per magnetic atom, are from rougher runs with fewer k-points, on the structure relaxed from parallel spins. With the two compared states relaxed and with the full k-points, the best other state whose large spins aren't parallel lies 1.7 meV per magnetic atom higher. The best other state turns over less often than the simplest orders do, as with two layers up and two down, or unevenly, as with one spin in four. Against parallel spins, the lowest of the simplest lies at +124 meV per magnetic atom with the full k-points. The list leaves out further states, from +72 up. The atoms that count as magnetic here are 3/5 of the Mn."]}}